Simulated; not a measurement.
{"property": "binding energies and charge levels of a defect pair", "host": "wurtzite GaN", "formula": "GaN", "space_group": "P6_3mc", "defect": "As on a site of N next to Sc on a site of Ga", "symbol": "As_N–Sc_Ga", "method": "The defects' values and the gaps are calculated by DFT, and not measured. The main ones are the hybrid HSE06's, with r²SCAN's beside them where those were obtained. The program is the DFT code, a plane-wave PAW code, at 420 eV, with one mean-value k-point in each supercell. In every functional the cell is held at r²SCAN's lattice, and the host's sites and the distances between them are r²SCAN's. At each charge r²SCAN relaxed many starts in the small cell (sites, bonds made or broken, spins and random moves), and the best of those in the main cell. HSE06 then relaxed the best few at the charges that might be stable, with further starts where a carrier might settle on one atom. Charged cells have Kumagai and Oba's correction (Phys. Rev. B 89, 195205), by our own code, with the static permittivity. Band edges are the perfect crystal's in the same functional, a hybrid's from a coarse mesh plus r²SCAN's change to a fine one, and they aren't shifted to the measured gap. As a check of the size, r²SCAN's lowest structures were relaxed again in the large cell. There is no spin–orbit coupling, dispersion term or vibrational energy. Each run's spin is collinear and fixed. Open shells with no net spin were tried only on dangling bonds in a covalent crystal, or where some moments had turned over by themselves. Holes on separate anions were mostly tried only with parallel spins, so their net spin is undecided.", "known_error": "Against 60 measured levels of pairs, most of them in Si and none a deep one in an oxide, this method's HSE06 missed by 0.09 eV on average and by at most 0.42, so close levels or spins may be in the wrong order, and 14 of the 60 came out metastable or at or beyond a band's edge. Against 18 measured binding energies HSE06 missed by 0.21 eV on average and by at most 0.74, nearly always binding too strongly. Other functionals' values weren't checked against measurements. Levels in wide-gap oxides and nitrides are probably less sure, since they move with the share of exact exchange. The large cell moved about 95% of r²SCAN's levels and bindings by 0.09 eV or less, though it tends to move a layered host's further. Searching 61 defects again, with three times the random moves, found a lower state in HSE06 for 5 of them, by 0.2 to 0.5 eV, and at 7 of 183 stable charges.", "definitions": "The two parts are nearest neighbours of their kinds of site, and an interstitial lies beside its partner or on an atom beside it. A binding energy is the separate parts' energy less the pair's, so it's positive where they attract. At a fixed charge the parts share it in the cheapest way that their counted states allow, which may leave a hole (h⁺) or an electron (e⁻) to the crystal. At a given Fermi level each has its own stable charge, and electrons come and go at that level. A neutral defect is the lowest of its neutral state and its charged ones with their carriers given to the crystal, at the band's edge or self-trapped. Each charge has the lowest sites, shape and spin that were found for it, so a level may join states on unlike sites. Levels are thermodynamic. Stable charges, structures and unlabelled values are HSE06's. A level at or just beyond an edge is of a localised state, and may lie inside the real gap, above all where HSE06's is too narrow. Another functional's values are for the same charges, from its own valence band, and may lie outside its own gap. They're left out where no such state was obtained in it, or its lowest isn't counted. A state isn't counted if a carrier has over 30% of its weight spread on the far half of the atoms, so shallow, hydrogen-like levels are missing, and such a donor or acceptor shows as charged across the gap. Nor is one in which the host breaks down at an extreme charge, by joining its anions with more holes than the parts bring or by further atoms leaving their sites, though most that have a milder charge's shape do count, as do most pairs with v_O at +2. Such states weren't searched in full. A state's energy is its cell's less the perfect cell's, with its electrons exchanged at the valence band's top and no reservoir for its atoms. Its nearest atoms are in Å from its middle. An atom's moment is the spin in its share of the cell, which can be a neighbour's dangling bond's. A small v is a vacancy.", "notes_with_values_in_HSE06_unless_they_name_another_method": [], "band_gap_eV": {"HSE06": 3.2, "r2SCAN": 2.35}, "binding_energies": {"at_fixed_charge": [{"reaction": "As_N(+1) + Sc_Ga(0) + h⁺ → As_N–Sc_Ga(+2)", "binding_eV": {"HSE06": -0.01}}, {"reaction": "As_N(+1) + Sc_Ga(0) → As_N–Sc_Ga(+1)", "binding_eV": {"HSE06": -0.05, "r2SCAN": -0.08, "r2SCAN_in_the_large_cell": -0.05}}, {"reaction": "As_N(0) + Sc_Ga(0) → As_N–Sc_Ga(0)", "binding_eV": {"HSE06": -0.15, "r2SCAN": -0.14, "r2SCAN_in_the_large_cell": -0.12}}], "by_fermi_level_in_HSE06": [{"fermi_level": "the valence band's top", "reaction": "As_N(+1) + Sc_Ga(0) → As_N–Sc_Ga(+2) + e⁻", "binding_eV": {"HSE06": -0.01}}, {"fermi_level": "mid-gap", "reaction": "As_N(0) + Sc_Ga(0) → As_N–Sc_Ga(0)", "binding_eV": {"HSE06": -0.15}}, {"fermi_level": "the conduction band's bottom", "reaction": "As_N(0) + Sc_Ga(0) → As_N–Sc_Ga(0)", "binding_eV": {"HSE06": -0.15}}], "between_neutral_defects_in_HSE06": {"binding_eV": {"HSE06": -0.15}, "with_their_carriers_in_the_crystal": []}, "further_apart_in_r2SCAN": {"charge": 0, "about": "Some pairings beyond nearest neighbours, on the nearest pair's kinds of site, each relaxed once at its spin, with no search. A negative energy means that it's bound more strongly.", "pairings": [{"sites_apart_Å": 3.23, "energy_above_the_nearest_pair_eV": {"r2SCAN": -0.6}}, {"sites_apart_Å": 3.73, "energy_above_the_nearest_pair_eV": {"r2SCAN": -0.27}}, {"sites_apart_Å": 3.74, "energy_above_the_nearest_pair_eV": {"r2SCAN": -0.21}}, {"sites_apart_Å": 3.74, "energy_above_the_nearest_pair_eV": {"r2SCAN": -0.2}}, {"sites_apart_Å": 4.54, "energy_above_the_nearest_pair_eV": {"r2SCAN": -0.09}}]}}, "stable_charges_in_HSE06": [2, 1, 0], "charge_transition_levels": [{"transition": "(+2/+1)", "above_valence_band_eV": {"HSE06": 0.04, "r2SCAN": -0.3, "r2SCAN_in_the_large_cell": -0.25}, "below_conduction_band_in_HSE06_eV": 3.16}, {"transition": "(+1/0)", "above_valence_band_eV": {"HSE06": 0.5, "r2SCAN": 0.12, "r2SCAN_in_the_large_cell": 0.12}, "below_conduction_band_in_HSE06_eV": 2.69}], "parts_alone": {"As_N": {"stable_charges_in_HSE06": [1, 0], "charge_transition_levels": [{"transition": "(+1/0)", "above_valence_band_eV": {"HSE06": 0.4, "r2SCAN": 0.06, "r2SCAN_in_the_large_cell": 0.05}, "below_conduction_band_in_HSE06_eV": 2.79}]}, "Sc_Ga": {"stable_charges_in_HSE06": [0], "charge_transition_levels": []}}, "states": [{"method": "HSE06", "charge": 6, "stable_for_fermi_levels_eV": null, "net_spin_μB": 0, "structure": "One As lies 0.99 Å from a 4-fold site of Ga, with 3 N at 1.89 to 1.93 Å and 1 Sc at 2.64 Å. One Sc lies between the sites, with 6 N at 1.93 to 2.64 Å, 4 Ga at 2.50 to 2.61 Å and 1 As at 2.64 Å. A 4-fold site of N is empty, 1.53 Å from the As and 3.72 Å from the Sc. Those two atoms are 2.64 Å apart. Of the host's other atoms, these have drawn apart: Ga–N from 1.95 to 2.79 Å.", "energy_eV": {"HSE06": -2824.968}, "of_which_Kumagai_Oba_correction_eV": 6.227}, {"method": "HSE06", "charge": 5, "stable_for_fermi_levels_eV": null, "net_spin_μB": 1, "structure": "One As lies between the sites, with 2 N at 1.90 Å and 1 Sc at 2.60 Å. One Sc lies between the sites, with 6 N at 1.96 to 2.66 Å, 4 Ga at 2.50 to 2.72 Å and 1 As at 2.60 Å. A 4-fold site of N is empty, 1.29 Å from the As and 3.47 Å from the Sc. A 4-fold site of Ga is empty, 1.15 Å from the As and 1.54 Å from the Sc. The two empty sites are 1.95 Å apart. Those two atoms are 2.60 Å apart. Of the host's other atoms, these have drawn apart: Ga–N from 1.95 to 2.90 Å. Its largest moments, in μB, are 0.46 on As and 0.17 on N.", "energy_eV": {"HSE06": -2824.717}, "of_which_Kumagai_Oba_correction_eV": 4.37}, {"method": "HSE06", "charge": 4, "stable_for_fermi_levels_eV": null, "net_spin_μB": 0, "structure": "One As lies between the sites, with 2 N at 1.95 to 2.06 Å, 1 Ga at 2.45 Å and 1 Sc at 2.51 Å. One Sc lies between the sites, with 6 N at 2.02 to 2.48 Å, 2 Ga at 2.44 to 2.58 Å and 1 As at 2.51 Å. A 4-fold site of N is empty, 1.10 Å from the As and 3.49 Å from the Sc. Those two atoms are 2.51 Å apart. Of the host's other atoms, these have drawn apart: Ga–N from 1.95 to 2.75 Å.", "energy_eV": {"HSE06": -2824.945}, "of_which_Kumagai_Oba_correction_eV": 2.979}, {"method": "HSE06", "charge": 3, "stable_for_fermi_levels_eV": null, "net_spin_μB": 1, "structure": "One Sc lies between the sites, with 6 N at 2.00 to 2.67 Å, 2 Ga at 2.54 to 2.69 Å and 1 As at 2.70 Å. One As lies 0.72 Å from a 4-fold site of N, with 1 N at 1.93 Å, 2 Ga at 2.37 to 2.41 Å and 1 Sc at 2.70 Å. A 4-fold site of Ga is empty, 1.33 Å from the Sc and 1.39 Å from the As. Those two atoms are 2.70 Å apart. Of the host's other atoms, these have drawn apart: Ga–N from 1.95 to 2.97 Å. Its largest moments, in μB, are 0.46 on As and 0.10 on N.", "energy_eV": {"HSE06": -2824.947}, "of_which_Kumagai_Oba_correction_eV": 1.758}, {"method": "HSE06", "charge": 2, "stable_for_fermi_levels_eV": [0.0, 0.04], "net_spin_μB": 2, "structure": "One As lies on a 4-fold site of N, with 3 Ga at 2.40 to 2.42 Å and 1 Sc at 2.52 Å. One Sc lies 0.86 Å from a 4-fold site of Ga, with 4 N at 2.03 to 2.26 Å, 1 As at 2.52 Å and 3 Ga at 2.72 Å. Those two atoms are 2.52 Å apart. Its largest moments, in μB, are 0.84 on As.", "energy_eV": {"HSE06": -2825.012}, "of_which_Kumagai_Oba_correction_eV": 0.889, "nearest_atoms": ["As 0.00 -0.01 1.26", "Sc 0.00 0.01 -1.26", "N -1.77 1.01 -1.16", "N 1.77 1.00 -1.15", "N 0.00 -2.03 -1.14", "N 0.00 0.00 -3.52", "Ga -0.01 -2.15 2.34", "Ga 1.87 1.06 2.34", "Ga -1.88 1.07 2.33", "Ga -1.74 0.99 -3.11", "Ga 1.74 0.99 -3.11", "Ga 0.00 -2.00 -3.10"], "next_state_found": {"method": "HSE06", "higher_by_eV": {"HSE06": 0.15}, "net_spin_μB": 0, "structure": "One Sc lies between the sites, with 6 N at 2.01 to 2.82 Å, 1 As at 2.59 Å and 1 Ga at 2.59 Å. One As lies 0.63 Å from a 4-fold site of N, with 1 N at 2.04 Å, 3 Ga at 2.33 to 2.65 Å and 1 Sc at 2.59 Å. A 4-fold site of Ga is empty, 1.15 Å from the Sc and 1.44 Å from the As. Those two atoms are 2.59 Å apart. Of the host's other atoms, these have drawn apart: Ga–N from 1.95 to 2.86 Å."}}, {"method": "HSE06", "charge": 1, "stable_for_fermi_levels_eV": [0.04, 0.5], "net_spin_μB": 1, "structure": "One As lies on a 4-fold site of N, with 3 Ga at 2.30 to 2.36 Å and 1 Sc at 2.51 Å. One Sc lies 0.79 Å from a 4-fold site of Ga, with 4 N at 2.04 to 2.32 Å and 1 As at 2.51 Å. Those two atoms are 2.51 Å apart. Its largest moments, in μB, are 0.41 on As.", "energy_eV": {"HSE06": -2824.97}, "of_which_Kumagai_Oba_correction_eV": 0.291, "nearest_atoms": ["As 0.00 -0.01 1.25", "Sc 0.00 0.01 -1.25", "N -1.76 1.03 -1.22", "N 0.00 -2.03 -1.23", "N 1.77 1.03 -1.21", "Ga 0.01 -2.09 2.22", "N 0.01 0.01 -3.57", "Ga -1.80 1.11 2.25", "Ga 1.82 1.10 2.26"], "next_state_found": {"method": "HSE06", "higher_by_eV": {"HSE06": 0.38}, "net_spin_μB": 1, "structure": "One As lies on a 4-fold site of N, with 3 Ga at 2.31 to 2.42 Å and 1 Sc at 2.49 Å. One Sc lies 0.83 Å from a 4-fold site of Ga, with 3 N at 2.03 to 2.04 Å, 1 As at 2.49 Å and 1 Ga at 2.73 Å. Those two atoms are 2.49 Å apart. Its largest moments, in μB, are 0.42 on As."}}, {"method": "HSE06", "charge": 0, "stable_for_fermi_levels_eV": [0.5, 3.2], "net_spin_μB": 0, "structure": "One Sc lies 0.71 Å from a 4-fold site of Ga, with 4 N at 2.05 to 2.41 Å and 1 As at 2.48 Å. One As lies on a 4-fold site of N, with 3 Ga at 2.27 Å and 1 Sc at 2.48 Å. Those two atoms are 2.48 Å apart.", "energy_eV": {"HSE06": -2824.467}, "of_which_Kumagai_Oba_correction_eV": 0, "nearest_atoms": ["Sc 0.00 0.00 -1.24", "As 0.00 0.00 1.24", "N 0.00 2.05 -1.28", "N -1.77 -1.02 -1.29", "N 1.77 -1.02 -1.28", "Ga -1.81 -1.04 2.14", "Ga 0.00 2.08 2.14", "Ga 1.80 -1.04 2.14", "N 0.01 0.01 -3.65"]}], "search": {"charges_tried": [-2, -1, 0, 1, 2, 3, 4, 5, 6, 7, 8], "r2SCAN_relaxations_in_the_small_cell": 584, "r2SCAN_relaxations_in_the_main_cell": 57, "HSE06_relaxations": 32}, "host_crystal": {"lattice": "relaxed in r²SCAN", "primitive_cell_Å": ["3.1830 0.0000 0.0000", "-1.5915 2.7566 0.0000", "0.0000 0.0000 5.1833"], "atoms_Å": ["Ga 0.0000 1.8377 0.0001", "Ga 1.5915 0.9189 2.5917", "N 0.0000 1.8377 1.9530", "N 1.5915 0.9189 4.5447"], "static_permittivity_in_r2SCAN_xx_yy_zz": [9.6, 9.6, 10.6], "supercells": {"small": {"atoms": 72, "nearest_image_Å": 9.9}, "main": {"atoms": 156, "nearest_image_Å": 12.6, "matrix": [[3, -1, 1], [-2, -3, 2], [1, -2, -2]], "k_point": [0.23, 0.27, 0.25]}, "large": {"atoms": 312, "nearest_image_Å": 16.4}}}, "run_times": ["search of many r²SCAN relaxations, four at a time, in the small cell, 13 runs (72 atoms): 573 to 1,669 s each on 16 vCPUs (AMD EPYC, Intel Xeon).", "r²SCAN relaxation, in the main cell, 64 runs: 49 to 303 s each on 8 vCPUs (AMD EPYC, Intel Xeon).", "HSE06 band edges, in the primitive cell (4 atoms): 11 s on 32 vCPUs (AMD EPYC).", "r²SCAN band edges, in the primitive cell, 2 runs (4 atoms): 6 to 9 s each on 32 vCPUs (AMD EPYC).", "HSE06 relaxation, in the main cell, 33 runs: 6 to 30 s each on one H100.", "r²SCAN relaxation, in the large cell: 58 s on 32 vCPUs (AMD EPYC).", "r²SCAN relaxation, in the large cell, 4 runs: 6 to 13 s each on one H100."]}